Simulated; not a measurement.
{"formula": "C4H5BK2O7", "space_group": "P2_12_12_1", "property": "relaxed structure and formation energy", "method": {"name": "r²SCAN+rVV10", "program": "dft", "known_error": "On molecular and organic crystals with hydrogen in our tests, none with a Hubbard U, it put 14 formation energies 0.1 eV per atom below their measured enthalpies, and made volumes 5% too small, on average. Its competing phases and elements may have used any of our builds. Put on one zero, their energies agreed within 0.13 meV per atom in nine of ten, but about one magnetic run in fifty ended in another state."}, "notes": ["The hull is built from a list of measured and predicted phases of these elements, in the same method. Most of those were relaxed by a learned potential and then loosely by DFT, which in a few left the potential's cell as it was.", "The formation energy leaves out zero-point energy, which matters with so much hydrogen.", "An organic compound can lie far above the hull and still keep, since its bonds change only over high barriers.", "The groups are judged by their atoms' distances, and leave out bonds to metals.", "A label such as K1 counts that element's sites, in the structure's order.", "Our list of phases has no other structure of this formula, so none was compared.", "The gap in r²SCAN+rVV10 is typically 20 to 30% too narrow, by our tests."], "values": {"formation_energy_eV_per_atom": -1.3, "energy_above_hull_meV_per_atom": 106, "cohesive_energy_eV_per_atom": 5.02, "band_gap_eV": 4.16, "gap_is_direct": true, "least_direct_gap_eV": 4.16, "density_g_per_cm3": 1.99, "volume_Å3_per_atom": 11.18, "magnetic_order": "none", "covalent_groups_of_non_metals_per_formula_unit": {"H3BO3": 1, "C4H2O4": 1}, "dimensions_of_bonding": 3, "is_polar": false, "nearest_neighbours_Å": {"H–O": 1.0, "H–C": 1.08, "C–O": 1.26, "B–O": 1.37, "K–O": 2.67}, "neighbours": {"K1": "7 O at 2.71 to 3.12 Å and 3 C (1 at 3.18, 1 at 3.24 and 1 at 3.32 Å) [1 more C at 3.39 Å]", "K2": "7 O at 2.67 to 2.89 Å", "H1, H3 and H5": "1 O at 1.00 Å, facing 1 O at 1.60 to 1.66 Å (O–H···O 171 to 177°)", "H2 and H4": "1 C at 1.08 to 1.09 Å", "B": "3 O at 1.37 Å", "C1": "1 H at 1.08 Å and 2 C at 1.33 and 1.48 Å (C–C–C 126°)", "C2": "1 H at 1.09 Å, 2 C at 1.33 and 1.50 Å (C–C–C 127°) and 1 K at 3.18 Å", "C3 and C4": "2 O at 1.26 to 1.27 Å (125 to 126° apart) and 1 C at 1.48 to 1.50 Å", "O1": "1 C at 1.26 Å and 2 K at 2.89 and 2.95 Å", "O2, O4 and O5": "1 H at 1.00 Å, 1 B at 1.37 Å and 2 K at 2.71 to 3.05 Å", "O3": "1 C at 1.26 Å and 1 K at 2.67 Å", "O6": "1 C at 1.26 Å and 3 K (1 at 2.75 and 2 at 2.80 Å)", "O7": "1 C at 1.27 Å and 2 K at 2.75 and 3.12 Å"}, "shortest_distances_of_other_pairs_Å": {"K–B": 3.52, "K–K": 3.75}, "lowest_mixture_of_other_formulas": [{"formula": "K3B3O4(OH)4·2H2O", "space_group": "Cmc2_1", "share_of_atoms": 0.421, "formation_energy_eV_per_atom": -1.825}, {"formula": "KHCO3", "space_group": "P-1", "share_of_atoms": 0.316, "formation_energy_eV_per_atom": -1.664, "structure_is_from": "the Materials Project"}, {"formula": "C", "share_of_atoms": 0.158}, {"formula": "H2O", "space_group": "R-3", "share_of_atoms": 0.105, "formation_energy_eV_per_atom": -1.067, "structure_is_from": "the Materials Project"}], "energy_above_that_mixture_meV_per_atom": 106}, "measured": ["Measured at 296 K: a = 6.497 Å, b = 10.259 Å and c = 13.385 Å (Tombul et al., Acta Crystallographica C, 2007; COD 2016144). The relaxed volume is 4.7% smaller. In the measured cell, the relaxed fractional coordinates put every atom but H within 0.15 Å of its measured place, and every H within 0.32 Å. A measured place of H is often rough, above all where it was found with X-rays, which hardly see H and put it too near the atom that it is bonded to.", "Measured: volume 11.74 Å³/atom (296 K, diffraction)."], "structure": {"cell": {"a": 6.371, "b": 10.253, "c": 13.011}, "sites": [["K", "4a", 0.0457, 0.128, 0.4188], ["K", "4a", 0.204, 0.4607, 0.8052], ["H", "4a", 0.0231, 0.3077, 0.2061], ["H", "4a", 0.1267, 0.2453, 0.9758], ["H", "4a", 0.0846, 0.2212, 0.6395], ["H", "4a", 0.1939, 0.0339, 0.0425], ["H", "4a", 0.2141, 0.0805, 0.2092], ["B", "4a", 0.2011, 0.886, 0.213], ["C", "4a", 0.0274, 0.1649, 0.9522], ["C", "4a", 0.0651, 0.0457, 0.9885], ["C", "4a", 0.0516, 0.4232, 0.5365], ["C", "4a", 0.1441, 0.7009, 0.6196], ["O", "4a", 0.0025, 0.3676, 0.6198], ["O", "4a", 0.0971, 0.7785, 0.25], ["O", "4a", 0.1344, 0.8155, 0.6545], ["O", "4a", 0.1292, 0.0077, 0.2382], ["O", "4a", 0.1291, 0.1282, 0.6493], ["O", "4a", 0.1779, 0.38, 0.4706], ["O", "4a", 0.2129, 0.3809, 0.1399]], "relaxed_in": "r²SCAN+rVV10", "before_relaxation": {"source": "a measured one from the Crystallography Open Database", "space_group": "P2_12_12_1", "cell": {"a": 6.497, "b": 10.259, "c": 13.385}, "sites": [["K", "4a", 0.0574, 0.127, 0.4194], ["K", "4a", 0.201, 0.4622, 0.8026], ["H", "4a", 0.0125, 0.3015, 0.2063], ["H", "4a", 0.095, 0.2352, 0.9754], ["H", "4a", 0.12, 0.204, 0.642], ["H", "4a", 0.1496, 0.0442, 0.0366], ["H", "4a", 0.2085, 0.0686, 0.1976], ["B", "4a", 0.2008, 0.8845, 0.2135], ["C", "4a", 0.0106, 0.1681, 0.9528], ["C", "4a", 0.0444, 0.0506, 0.9897], ["C", "4a", 0.0656, 0.427, 0.5348], ["C", "4a", 0.15, 0.7029, 0.6215], ["O", "4a", 0.0149, 0.3703, 0.6133], ["O", "4a", 0.0971, 0.7781, 0.2468], ["O", "4a", 0.1328, 0.8149, 0.6581], ["O", "4a", 0.1341, 0.0061, 0.2395], ["O", "4a", 0.1338, 0.1289, 0.6516], ["O", "4a", 0.1924, 0.3855, 0.4718], ["O", "4a", 0.2098, 0.3766, 0.1416]]}}, "notes_on_the_results": {"notes": ["DFT reaches this structure both by itself and after a learned potential has taken the relaxation's first steps. No distortion of lower symmetry was looked for, except any that an order of spins or orbitals brings, so the crystal may be unstable against one.", "The formation energy is relative to bcc K, H₂ molecules, α-rhombohedral B, graphite and O₂ molecules.", "The relaxed crystal is itself among the listed phases, and the Materials Project or the COD lists a sample in its space group.", "No moments survive from a start with parallel spins.", "The band gap is direct, at Γ. The conduction bands are as low at the zone-boundary point k = (0.5, 0.5, 0), to within 0.01 eV. Here k is in the reciprocal axes of the conventional cell."]}, "run_times": {"relaxation_and_ground_state": ["The learned potential PET-MAD, first guess at the structure, which DFT may not use (76 atoms): 29 s on 4 vCPUs (AMD EPYC).", "r²SCAN+rVV10 single point, 3 runs (76 atoms): from 23 s (12 k-points, spin-polarised) to 29 s (54 k-points) on 16 vCPUs (AMD EPYC), summing to 81 s.", "r²SCAN+rVV10 relaxation, 2 runs (76 atoms, 12 k-points): 35 s (8 steps) and 39 s (10 steps) on 16 vCPUs (AMD EPYC).", "r²SCAN+rVV10 single point with band energies, 2 runs (76 atoms, 12 k-points): 22 s (bands at 14 k-points) and 34 s (bands at 40 k-points) on 16 vCPUs (AMD EPYC).", "Together these used 58 vCPU-minutes."]}}